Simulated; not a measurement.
{"series": "AlH3* + CuI* → AlH3I* + Cu*, on the clean faces of conductors", "what_changes": "the face", "about": "These values are gathered from the members' own records, and the series may have further members that aren't given here. A pair of members is compared in the methods that have both. The methods disagree on it if two put it in opposite orders, each by more than any stated margin, and it's otherwise too close to tell if one is within that margin. Signs are counted likewise. A percentage is null where the mean size is within the margin. Agreement between methods doesn't show that they're right.", "quantities": [{"quantity": "the reaction's energy, in eV", "methods_and_checks": ["Plane-wave PAW DFT. rev-vdW-DF2 made the structures and vibrations, from starts that learned potentials proposed, and r²SCAN+rVV10, optB88-vdW and RPBE are single points on those structures. optB88-vdW is close kin to rev-vdW-DF2, so their agreement shows little, and RPBE has no dispersion, so it binds large fragments too weakly. A star marks what is adsorbed. Each fragment is alone in its cell on a clean face, where a film that grows is crowded and rough. Energies are electronic, with no zero-point energy unless they say so. Against 9 binding energies of H, O and small molecules on Ru, Rh and Ir, derived from measurements, the mean absolute error was 0.33 eV (29% of the mean size) in rev-vdW-DF2, 0.49 (43%) in r²SCAN+rVV10, 0.33 (29%) in optB88-vdW and 0.29 (25%) in RPBE. In rev-vdW-DF2, all of them were too strong. RPBE's error is mostly that of NH₃ and two alkanes, which it binds too weakly or not at all. In rev-vdW-DF2, 7 differences between them of over 0.2 eV (0.61 on average) were 25% off, and 100% had the right sign. So rev-vdW-DF2 missed our pass mark (0.2 eV and 25%, with differences under 50% off and 85% right in sign). Trends between faces are barely tested. No measured case had a halogen, a precursor or a large ligand, or was on Mo or a compound. In all 26 whole reactions that were checked against tabulated enthalpies (of metal halides, carbonyls and RuO₄), all four methods put the way from the gaseous precursor to the film too far uphill, by a mean 1.6 to 1.9 eV a molecule (47% to 57% of the mean size). Their spread doesn't show this error, and how it's shared among the steps is unknown."], "members": [{"member": "Cu(111)", "rev-vdW-DF2": 0.17, "r²SCAN+rVV10": 0.23, "optB88-vdW": 0.21, "RPBE": 0.14}, {"member": "η₂-CuAl(001)", "rev-vdW-DF2": 0.3, "r²SCAN+rVV10": 0.39, "optB88-vdW": 0.26, "RPBE": 0.21}, {"member": "θ-CuAl₂(001)", "note": "Cu* moves distant atoms of the slab by up to 0.63 Å, so its energy may include a change of the face itself.", "rev-vdW-DF2": 0.13, "r²SCAN+rVV10": -0.09, "optB88-vdW": 0.1, "RPBE": 0.23}, {"member": "θ-CuAl₂(101)", "rev-vdW-DF2": 0.22, "r²SCAN+rVV10": 0.21, "optB88-vdW": 0.23, "RPBE": 0.19}], "agreement": {"margin": 0.05, "all methods but RPBE": {"on_each_member's_sign": {"agree": 3, "disagree": 1}, "on_each_pair's_order": {"agree": 2, "disagree": 0, "too_close_to_tell": 4}}, "all methods": {"on_each_member's_sign": {"agree": 3, "disagree": 1}, "on_each_pair's_order": {"agree": 0, "disagree": 1, "too_close_to_tell": 5}}, "r²SCAN+rVV10 against rev-vdW-DF2": {"on_each_member's_sign": {"agree": 3, "disagree": 1}, "on_each_pair's_order": {"agree": 4, "disagree": 0, "too_close_to_tell": 2}, "mean_difference": -0.02, "mean_absolute_difference_as_percent_of_the_mean_size": 46.3, "mean_absolute_difference_in_changes_between_members_as_percent_of_their_mean_size": 178.6}, "optB88-vdW against rev-vdW-DF2": {"on_each_member's_sign": {"agree": 4, "disagree": 0}, "on_each_pair's_order": {"agree": 2, "disagree": 0, "too_close_to_tell": 4}, "mean_difference": -0.005, "mean_absolute_difference_as_percent_of_the_mean_size": 14.6, "mean_absolute_difference_in_changes_between_members_as_percent_of_their_mean_size": 50.0}, "RPBE against rev-vdW-DF2": {"on_each_member's_sign": {"agree": 4, "disagree": 0}, "on_each_pair's_order": {"agree": 1, "disagree": 0, "too_close_to_tell": 5}, "mean_difference": -0.0125, "mean_absolute_difference_as_percent_of_the_mean_size": 30.5, "mean_absolute_difference_in_changes_between_members_as_percent_of_their_mean_size": 101.8}}}, {"quantity": "the barrier, as the rise from the reactants to the highest of them, the top and the products, in eV", "methods_and_checks": ["Plane-wave PAW DFT. rev-vdW-DF2 made the structures and vibrations, from starts that learned potentials proposed, and r²SCAN+rVV10, optB88-vdW and RPBE are single points on those structures. optB88-vdW is close kin to rev-vdW-DF2, so their agreement shows little, and RPBE has no dispersion, so it binds large fragments too weakly. A star marks what is adsorbed. Each fragment is alone in its cell on a clean face, where a film that grows is crowded and rough. Energies are electronic, with no zero-point energy unless they say so. Against 15 barriers of small molecules on Ru, Rh, Ir and NiAl, derived from measurements (three are those of functionals that match molecular beams, one of them RPBE), the mean absolute error was 0.41 eV (46% of the mean size) in rev-vdW-DF2, 0.50 (55%) in r²SCAN+rVV10, 0.35 (39%) in optB88-vdW and 0.16 (18%) in RPBE. On average rev-vdW-DF2 put the 7 from the gas 0.56 eV (77%) too low, the 5 splittings on the surface 0.29 eV (31%) too low and the 3 recombinations 0.28 eV (22%) too high. In rev-vdW-DF2, 29 differences between them of over 0.2 eV (0.87 on average) were 58% off, and 86% had the right sign. So rev-vdW-DF2 missed our pass mark (0.2 eV and 25%, with differences under 50% off and 85% right in sign). RPBE met it. Trends between faces are barely tested. No measured case had a halogen, a precursor or a large ligand, or was on Mo or a silicide. In all 26 whole reactions that were checked against tabulated enthalpies (of metal halides, carbonyls and RuO₄), all four methods put the way from the gaseous precursor to the film too far uphill, by a mean 1.6 to 1.9 eV a molecule (47% to 57% of the mean size). Their spread doesn't show this error, and how it's shared among the steps is unknown."], "members": [{"member": "η₂-CuAl(001)", "rev-vdW-DF2": 0.73, "r²SCAN+rVV10": 0.77, "optB88-vdW": 0.75, "RPBE": 0.88}, {"member": "θ-CuAl₂(001)", "note": "Cu* moves distant atoms of the slab by up to 0.63 Å, so its energy may include a change of the face itself.", "rev-vdW-DF2": 0.59, "r²SCAN+rVV10": 0.73, "optB88-vdW": 0.52, "RPBE": 0.58}, {"member": "θ-CuAl₂(101)", "note": "Further bonds part past its top.", "rev-vdW-DF2": 0.29, "r²SCAN+rVV10": 0.23, "optB88-vdW": 0.29, "RPBE": 0.32}], "agreement": {"margin": 0.05, "all methods but RPBE": {"on_each_member's_sign": {"agree": 3, "disagree": 0}, "on_each_pair's_order": {"agree": 2, "disagree": 0, "too_close_to_tell": 1}}, "all methods": {"on_each_member's_sign": {"agree": 3, "disagree": 0}, "on_each_pair's_order": {"agree": 2, "disagree": 0, "too_close_to_tell": 1}}, "r²SCAN+rVV10 against rev-vdW-DF2": {"on_each_member's_sign": {"agree": 3, "disagree": 0}, "on_each_pair's_order": {"agree": 2, "disagree": 0, "too_close_to_tell": 1}, "mean_difference": 0.04, "mean_absolute_difference_as_percent_of_the_mean_size": 14.9, "mean_absolute_difference_in_changes_between_members_as_percent_of_their_mean_size": 45.5}, "optB88-vdW against rev-vdW-DF2": {"on_each_member's_sign": {"agree": 3, "disagree": 0}, "on_each_pair's_order": {"agree": 3, "disagree": 0}, "mean_difference": -0.0167, "mean_absolute_difference_as_percent_of_the_mean_size": 5.6, "mean_absolute_difference_in_changes_between_members_as_percent_of_their_mean_size": 20.5}, "RPBE against rev-vdW-DF2": {"on_each_member's_sign": {"agree": 3, "disagree": 0}, "on_each_pair's_order": {"agree": 3, "disagree": 0}, "mean_difference": 0.0567, "mean_absolute_difference_as_percent_of_the_mean_size": 11.8, "mean_absolute_difference_in_changes_between_members_as_percent_of_their_mean_size": 36.4}}}]}